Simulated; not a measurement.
{"formula": "Zn5TeSe4", "space_group": "I-4m2", "property": "point defect", "of": {"defect": "Te on Zn's site", "site": ["Zn", "4e", 0, 0, 0.1937]}, "method": {"name": "DD-RSH-CAM supercell at one k-point, with the atoms held where r²SCAN left them after a search in PBEsol, and corrected for its size", "program": "VASP 6.6.1, with our DFT code for the band gap and the permittivities, and pydefect 0.10.1 for the correction"}, "notes": ["Only the nearest neighbours are listed, so longer bonds may be left out.", "The remaining notes are on the crystal's structure and ground state.", "The gap in r²SCAN is typically 20 to 30% too narrow, by our tests.", "With spin–orbit coupling a gap in r²SCAN is usually too narrow, so it needn't be nearer the real one than the gap without."], "structure": {"cell": {"a": 4.078, "c": 28.681}, "sites": [["Zn", "2a", 0, 0, 0], ["Zn", "4e", 0, 0, 0.1937], ["Zn", "4e", 0, 0, 0.4033], ["Te", "2c", 0, 0.5, 0.25], ["Se", "4f", 0, 0.5, 0.0483], ["Se", "4f", 0, 0.5, 0.6451]], "relaxed_in": "r²SCAN", "starting_structure": "a calculated one from the Materials Project"}, "values": {"host_band_gap_eV": 2.61, "stable_charges": [2, 1, 0, -2], "further_charges_may_be_stable": true, "transition_levels": [{"charges": "+2/+1", "above_valence_band_eV": 0.59, "below_conduction_band_eV": 2.02}, {"charges": "+1/0", "above_valence_band_eV": 0.89, "below_conduction_band_eV": 1.71}, {"charges": "0/-2", "above_valence_band_eV": 2.17, "below_conduction_band_eV": 0.44}]}, "ground_state": {"method": "r²SCAN", "program": "our DFT code", "energy_above_hull_meV_per_atom": 15, "magnetic_order": "none"}, "notes_on_the_results": {"notes": ["Charges from +4 to −2 were calculated, in a supercell of 90 atoms whose images lie 12.2 Å apart. There, at one mean-value k-point, away from Γ, VASP relaxed 31 defect structures with PBEsol, and then, with r²SCAN, the best at each charge that the defect held. A relaxation stops, often at its first step in the second functional, once it is predicted to gain under 4 meV more in the first or 8 meV in the second, and that gain is counted. One that runs out of steps may have up to 50 meV left. The size correction (after Kumagai and Oba) uses a static permittivity of 9.7 to 9.8 by axis. Of three sites it is on the one that is lowest at a charge of +4, by 0.34 and 0.36 eV in PBEsol. Its other charges were started only there, and on another site its levels may differ.", "VASP then ran DD-RSH-CAM on five of the defect's structures and on the perfect cell, with the atoms held. Those are the states that were stable in r²SCAN or might become so, and the hybrid hasn't tested any other charge. The valence-band top is the perfect cell's highest level, moved by r²SCAN's step from its k-point to the true top, and the gap of 2.6 eV is DD-RSH-CAM's by our DFT code. These values leave out spin–orbit coupling, which narrows the ground state's gap by 0.21 eV. DD-RSH-CAM's share of exact exchange falls from 100% at short range to 15% at long range, which is the inverse of the crystal's electronic permittivity, and is half way between at 0.4 Å.", "As the Fermi level rises through the gap, the defect's charge goes from +2 to +1, then 0, then −2. (+2/+1) lies 0.59 eV above the valence-band top and 2.02 eV below the conduction-band bottom. (+1/0) lies 0.89 eV above the valence-band top and 1.71 eV below the conduction-band bottom. (0/−2) lies 2.17 eV above the valence-band top and 0.44 eV below the conduction-band bottom. It takes more than one electron at once, but there the charge −1 lies 0.02 eV higher, so near that a negative U isn't shown.", "Counting from the valence-band top, the study from r²SCAN's energies, in HSE06's gap of 2.1 eV, has (+2/+1) at 0.35 eV; (+1/0) at 0.68 eV; (0/−2) at 1.80 eV. That puts (+2/+1) 1.72 eV, (+1/0) 1.38 eV and (0/−2) 0.26 eV below HSE06's conduction-band bottom.", "At a charge of +2, it has 2 Se at 2.78 Å and 2 Te at 2.84 Å, where Zn had 2 Se at 2.47 Å and 2 Te at 2.60 Å. At a charge of +1, with one unpaired electron and 86% of the atoms' spin on one Te and one Se, it has 2 Te at 2.80 Å and 2 Se at 2.83 to 3.16 Å, where Zn had 2 Se at 2.47 Å and 2 Te at 2.60 Å, and lies 0.6 Å off the site. At a charge of 0, it has 2 Te at 2.79 Å and 1 Se at 2.82 Å, where Zn had 2 Se at 2.47 Å and 2 Te at 2.60 Å (of which 1 Se is now 3.51 Å away), and lies 1.0 Å off the site. At a charge of −2, it has 1 Se at 2.63 Å, 2 Zn at 2.71 Å and 1 Te at 3.00 Å, where Zn had 2 Se at 2.47 Å and 2 Te at 2.60 Å (of which 1 Te is now 3.55 Å away and 1 Se is now 3.54 Å away), and lies 1.5 Å off the site, and one Se atom has moved 1.3 Å away from the defect's site."], "on_the_method": {"known_error": "This sort of defect wasn't checked systematically, but donors' levels deeper than 0.1 eV were 0.4 eV from measured ones on average, and anion vacancies' 0.2 eV."}}, "run_times": {"this_property": ["Our DFT code, r²SCAN DFPT permittivity and Born charges with their ground state (10 atoms, 81 k-points, 392-point k-mesh for the density and further k-points of its own for the field's response): 61 s on 16 vCPUs (AMD EPYC).", "Our DFT code, RPA@r²SCAN dielectric matrix at one q-point with its ground state (10 atoms, 9 k-points, 995 empty bands, 150 eV screening cutoff): 37 s on 16 vCPUs (AMD EPYC).", "Our DFT code, DD-RSH-CAM single point (10 atoms, 49 k-points): 28 s on 16 vCPUs (AMD EPYC 9R45).", "Our DFT code, r²SCAN single point (10 atoms, 49 k-points): 7 s on 4 vCPUs (Intel Xeon 6975P-C).", "Our DFT code, HSE06 single point (10 atoms, 49 k-points): 40 s on 16 vCPUs (Intel Xeon).", "Our DFT code, r²SCAN single point with band energies (10 atoms, 81 k-points, bands at 4 k-points): 9 s on 4 vCPUs (Intel Xeon 6975P-C).", "Our DFT code, r²SCAN DFPT Γ-point phonons, permittivity and Born charges with their ground state (10 atoms, 81 k-points, 392-point k-mesh for the density and further k-points of its own for the field's response): 68 s on 16 vCPUs (AMD EPYC).", "pydefect, finite-size charge corrections, 33 runs: 1 to 4 s each on 4 vCPUs, summing to 80 s.", "Its runs, timed or not, include those on the perfect crystal, and the semilocal search for the defect's structures."]}}